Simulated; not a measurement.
{"formula": "C12H9Cl4NO2", "space_group": "P-1", "property": "spin–orbit splittings at the band edges", "method": {"name": "r²SCAN with spin–orbit coupling", "program": "dft", "known_error": "In our tests on 11 semiconductors with no atom heavier than tellurium, r²SCAN's split-off energies were typically 5% under the measured ones (in Carrier and Wei, arXiv:cond-mat/0403409), while its gaps are usually too narrow, and its spin splittings have had only one test against measurement (Sakano et al., arXiv:1205.3005)."}, "notes": ["The bands, and so the gap, were made self-consistent with spin–orbit coupling, with no atom moved.", "The crystal has an inversion, which with time reversal keeps every level twofold, so no band's spins are split.", "Coordinates of k are in the reciprocal axes of the conventional cell.", "The remaining notes are on the crystal's structure and ground state.", "In a crystal of molecules, the gap in r²SCAN+rVV10 was typically 35 to 45% narrower than by G₀W₀ in our tests."], "values": {"r²SCAN_gap_without_the_coupling_eV": 2.74, "r²SCAN_gap_with_the_coupling_eV": 2.74, "valence_top_at": "Γ", "conduction_bottom_at": "zone-boundary point k = (−0.5, 0.5, 0.5)", "valence_spin_splitting_meV": 0, "valence_spin_splitting_coefficient_α_eV_Å": 0, "conduction_spin_splitting_meV": 0, "conduction_spin_splitting_coefficient_α_eV_Å": 0}, "structure": {"cell": {"a": 5.156, "b": 11.039, "c": 12.09, "alpha": 103.53, "beta": 99.73, "gamma": 102.51}, "sites": [["C", "2i", 0.0262, 0.1832, 0.45], ["C", "2i", 0.0333, 0.5995, 0.8739], ["C", "2i", 0.0435, 0.1316, 0.9035], ["C", "2i", 0.0562, 0.6967, 0.9733], ["C", "2i", 0.0501, 0.8393, 0.3535], ["C", "2i", 0.105, 0.2171, 0.0251], ["C", "2i", 0.1623, 0.4113, 0.2268], ["C", "2i", 0.1766, 0.8688, 0.4833], ["C", "2i", 0.2336, 0.7291, 0.0927], ["C", "2i", 0.2618, 0.8814, 0.2861], ["C", "2i", 0.2894, 0.2223, 0.1243], ["C", "2i", 0.3184, 0.3218, 0.2262], ["H", "2i", 0.0451, 0.2645, 0.6833], ["H", "2i", 0.0637, 0.8434, 0.6438], ["H", "2i", 0.1002, 0.2887, 0.482], ["H", "2i", 0.1117, 0.1122, 0.6595], ["H", "2i", 0.2047, 0.1452, 0.4616], ["H", "2i", 0.261, 0.9733, 0.5212], ["H", "2i", 0.3305, 0.9867, 0.307], ["H", "2i", 0.3504, 0.8268, 0.4938], ["H", "2i", 0.439, 0.8447, 0.3066], ["O", "2i", 0.1422, 0.0457, 0.8635], ["O", "2i", 0.41, 0.6813, 0.1278], ["N", "2i", 0.157, 0.8296, 0.1606], ["Cl", "2i", 0.2178, 0.5364, 0.3495], ["Cl", "2i", 0.2338, 0.4945, 0.8734], ["Cl", "2i", 0.44, 0.6617, 0.6518], ["Cl", "2i", 0.4853, 0.1156, 0.1236]], "relaxed_in": "r²SCAN+rVV10", "starting_structure": "a measured one from the Crystallography Open Database"}, "ground_state": {"method": "r²SCAN+rVV10", "program": "dft", "energy_above_hull_meV_per_atom": 252, "magnetic_order": "none"}, "notes_on_the_results": {"notes": ["Without the coupling, neither edge is a threefold level that lies clear of the other bands, so no split-off energy is given."]}, "run_times": {"this_property": ["r²SCAN single point, 2 runs (56 atoms): 6 s (16 k-points) and 39 s (84 k-points) on 16 vCPUs.", "r²SCAN single point with band energies, 2 runs (56 atoms, 16 k-points): 17 s (bands at 14 k-points) and 45 s (bands at 81 k-points) on 16 vCPUs (Intel Xeon).", "r²SCAN+SOC single point with band energies (56 atoms, 16 k-points, with a search for the band edges over many further k-points): 21 s on 16 vCPUs (AMD EPYC).", "Together these used 34 vCPU-minutes."]}}